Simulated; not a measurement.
{"formula": "Mg2Cd2TeSe3", "space_group": "C2", "property": "Seebeck coefficient against doping and temperature", "of": {"carriers": "holes"}, "method": {"name": "Boltzmann equation at a constant relaxation time, on r²SCAN's bands with spin–orbit coupling and without rVV10", "program": "The DFT code and BoltzTraP2 26.3.1"}, "notes": ["BoltzTraP2 interpolated the bands from 218 k-points that symmetry leaves distinct, and misses further points near the edges by about 1 meV.", "Each mass is that of one parabolic band with as many holes and the same conductivity or Seebeck coefficient.", "The values without an axis are for grains of all orientations side by side. In so low a symmetry the axes are the conductivity's principal ones, which are found anew at each doping and temperature.", "While one sign of carrier conducts, the coefficient depends on how the relaxation time changes with energy, and not on its length. The second set of values has scattering in proportion to the density of states, which in doped crystals missed measurements by more, nearly always falling short, and sometimes had the wrong sign.", "The highest power factor is sought among the dopings of 10¹⁷ to 10²¹ per cm³ that give the coefficient the carriers' own sign, and leave the Fermi level within 0.5 eV of the gap.", "Doping only moves the Fermi level in the static crystal's bands, which is crude at 10²¹ per cm³. Phonon drag and polarons are left out, and whether the crystal can be so doped or so heated isn't calculated.", "The remaining notes are on the crystal's structure and ground state.", "The gap in r²SCAN+rVV10 is typically 20 to 30% too narrow, by our tests.", "With spin–orbit coupling a gap in r²SCAN+rVV10 is usually too narrow, so it needn't be nearer the real one than the gap without."], "caution": "Some of these results are doubtful; see the notes after them.", "structure": {"cell": {"a": 13.672, "b": 6.128, "c": 6.129, "beta": 116.44}, "sites": [["Mg", "4c", 0.132, 0, 0.3975], ["Cd", "4c", 0.128, 0.4753, 0.8691], ["Te", "2a", 0, 0.7496, 0], ["Se", "2b", 0, 0.2245, 0.5], ["Se", "4c", 0.25, 0.2359, 0.2595]], "relaxed_in": "r²SCAN+rVV10", "starting_structure": "a calculated one from the Open Quantum Materials Database"}, "values": {"net_doping_per_cm3": [1e+18, 1e+19, 1e+20, 1e+21], "seebeck_coefficient_microvolt_per_K": {"300 K": [529, 336, 170, 62], "600 K": [654, 456, 267, 114], "900 K": [718, 520, 325, 149]}, "seebeck_coefficient_with_scattering_by_density_of_states_microvolt_per_K": {"300 K": [417, 229, 94, 18], "600 K": [553, 356, 176, 45], "900 K": [625, 428, 236, 76]}, "seebeck_coefficient_by_axis_microvolt_per_K": {"best conducting": {"300 K": [502, 311, 154, 57], "600 K": [635, 438, 252, 106], "900 K": [705, 507, 313, 142]}, "second": {"300 K": [542, 348, 174, 62], "600 K": [658, 460, 269, 114], "900 K": [719, 521, 326, 148]}, "third": {"300 K": [568, 372, 190, 67], "600 K": [675, 477, 284, 122], "900 K": [733, 534, 338, 157]}}, "conductivity_over_relaxation_time_1e18_per_ohm_m_s": {"300 K": [0.028, 0.28, 2.6, 21], "600 K": [0.024, 0.24, 2.3, 19], "900 K": [0.02, 0.2, 2.0, 17]}, "conductivity_over_relaxation_time_by_axis_1e18_per_ohm_m_s": {"best conducting": {"300 K": [0.04, 0.39, 3.2, 22], "600 K": [0.028, 0.28, 2.6, 20], "900 K": [0.022, 0.22, 2.1, 17]}, "second": {"300 K": [0.026, 0.26, 2.5, 21], "600 K": [0.023, 0.23, 2.3, 19], "900 K": [0.02, 0.2, 2.0, 17]}, "third": {"300 K": [0.019, 0.19, 2.0, 20], "600 K": [0.02, 0.2, 2.0, 19], "900 K": [0.018, 0.18, 1.8, 17]}}, "fermi_level_below_the_valence_band_top_eV": {"300 K": [-0.09, -0.02, 0.05, 0.2], "600 K": [-0.25, -0.13, 0.0, 0.18], "900 K": [-0.44, -0.26, -0.07, 0.15]}, "conductivity_mass_in_electron_masses": {"300 K": [0.99, 1.0, 1.1, 1.3], "600 K": [1.2, 1.2, 1.2, 1.5], "900 K": [1.4, 1.4, 1.4, 1.7]}, "seebeck_mass_in_electron_masses": {"300 K": [1.3, 1.4, 1.6, 2.1], "600 K": [1.7, 1.7, 1.8, 2.1], "900 K": [1.9, 1.9, 1.9, 2.0]}, "highest_power_factor_over_relaxation_time_1e10_W_per_m_K2_s": {"300 K": 8.4, "600 K": 25, "900 K": 38}, "doping_at_that_power_factor_per_cm3": {"300 K": 3e+20, "600 K": 8e+20, "900 K": 9e+20}, "seebeck_coefficient_at_that_power_factor_microvolt_per_K": {"300 K": 109, "600 K": 128, "900 K": 160}, "gap_of_these_bands_eV": 1.87}, "ground_state": {"method": "r²SCAN+rVV10", "program": "dft", "energy_above_hull_meV_per_atom": 49, "magnetic_order": "none"}, "notes_on_the_results": {"notes": ["The bands have a gap of 1.87 eV, against a gap of 2.02 eV without spin–orbit coupling.", "Within 0.3 eV of their top, the valence bands have maxima at Γ (one valley) and at Γ (one valley, 0.04 eV lower)."], "on_the_method": {"known_error": "In our only tests with gaps over 1 eV in r²SCAN, on three oxides and TiCoSb, whose gaps reach 2.2 eV, it fell short of all 14 measured coefficients, typically by a third."}}, "run_times": {"this_property": ["r²SCAN single point, 2 runs (8 atoms): 8 s (36 k-points) and 30 s (200 k-points) on 4 vCPUs.", "r²SCAN single point with band energies (8 atoms, 36 k-points, bands at 106 k-points): 9 s on 16 vCPUs (AMD EPYC).", "r²SCAN single point with band energies (8 atoms, 36 k-points, bands at 5 k-points): 13 s on 4 vCPUs (Intel Xeon 6975P-C).", "r²SCAN+SOC single point with band energies, 3 runs (8 atoms, 36 k-points): from 26 s (bands at 40 k-points) to 61 s (bands at 139 k-points) on 16 vCPUs (AMD EPYC), summing to 1.9 min.", "r²SCAN+SOC single point with band energies (8 atoms, 36 k-points, bands at 5 k-points): 39 s on 4 vCPUs (AMD EPYC).", "BoltzTraP2, band interpolation and Boltzmann transport (8 atoms, 14 bands, 218 irreducible k-points): 17 s on 4 vCPUs (AMD EPYC).", "BoltzTraP2, band interpolation and search for valleys (8 atoms, 14 bands, 218 irreducible k-points): 11 s on 4 vCPUs (AMD EPYC).", "Together these used 41 vCPU-minutes."]}}